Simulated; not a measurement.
{"property": "capture of carriers at a defect's level", "host": "monoclinic HfO₂", "formula": "HfO2", "space_group": "P2_1/c", "defect": "C on a site of O next to Lu on a site of Hf", "symbol": "C_O–Lu_Hf", "level": "(+1/0)", "lies_on": "site 2 of O's 2 kinds (3 Hf at a mean 2.08 Å in the crystal)", "method": "Every value is calculated by DFT, and not measured, in our plane-wave PAW DFT code. Each is under its method's name: the screened hybrid HSE06; DD-r²SCAN, which is r²SCAN with a share of 1/ε∞ = 0.22 of unscreened exact exchange; the middle-range hybrid HISS; or plain r²SCAN, whose gap is too narrow. The cell has 144 sites, on r²SCAN's lattice, with one mean-value k-point and smooth cutoffs centred on 510 eV (HSE06 and HISS) and 540 eV (DD-r²SCAN and r²SCAN). Each charge's start came from a search of many sites, shapes and spins in r²SCAN and HSE06, on an earlier build. HSE06 relaxed those starts. To find two states that a downhill path joins, one charge's structure is then given the other charge and relaxed. Each method relaxed both states at those spins, and followed each along the line through the minima, with closed shells kept unpolarised. Lower electronic states were searched for at both minima's structures, and not at the other points. The points take a looser SCF tolerance than the default, which moved a test's energy by under 0.2 meV. Where the carrier leaves its orbital on the defect, the difference of the two curves is extended as a straight line. Levels have Kumagai and Oba's correction (Phys. Rev. B 89, 195205), and count from that method's own band edges. The ions beyond the cell are added, as a second vibration that a point charge displaces, to the relaxation energies, Huang–Rhys factors, light, barriers and cross-sections. Cross-sections follow Alkauskas, Yan and Van de Walle (Phys. Rev. B 90, 075202), on each method's anharmonic curves. All take HSE06's electron–phonon coupling with the bands within 26 meV of the edge, uncorrected for the cell's charge, and a point charge's Sommerfeld factor at HSE06's harmonic mean mass. That analysis is by our own code. There is no spin–orbit coupling, dispersion term, vibrational entropy or narrowing of the gap by vibrations.", "lab_check": {"result": "This kind missed most of the marks that were set before it was compared with measurements. Only its levels passed. The figures are HSE06's, mostly for Si, Ge and GaN, and no gate oxide or silicon nitride was checked.", "levels": "Passed in HSE06 and DD-r²SCAN, and missed in the other two. 55 of 57 were found, and missed by 0.13 eV on average (10% of the gap), and by up to 0.67. DD-r²SCAN's missed by 0.13, HISS's by 0.18 and r²SCAN's by 0.28. Differences within a host missed by 0.14 eV, which is 90% of their mean size, though those over 0.2 eV had the right sign in 93% of pairs. The only three in oxides (Ga₂O₃ and ZnO) were all about 0.4 eV too shallow (34 to 71% of their depth). HSE06's gaps of GaN and AlN are 8% too narrow, and the other hybrids' 5 to 16% too wide. Oxides' gaps may be further off.", "relaxation_energies": "Missed. 20 were too large by 0.17 eV on average (53% of the measured mean), as an offset and not a factor, and the other hybrids' were larger still. In GaN about 0.07 eV of that comes from how the measured ones are defined. Changes within a host were good to 28%, and those over 0.1 eV had the right sign in 96% of pairs. Ten phonon energies were 37% too low, largely as they leave out the ions beyond the cell.", "light": "Missed. All 16 energies were too low, by 0.45 eV on average (17%; DD-r²SCAN's missed by 12% and HISS's by 11%) and by up to 1.3 in ZnO, though changes over 0.2 eV within a host all had the right sign. Ten widths in GaN were within 11% on average, but their order was unreliable.", "cross_sections": "Missed badly. 30 of 44 got a value. The 16 that release under three times their relaxation energy were off by a median factor of 10, and by up to 10⁵. The other 14 were off by a median factor of about 6,000, and by up to 10¹⁰ or more, nearly all too low, as were all 7 at attractive centres.", "barriers": "Missed. The cross-sections' own had a value for only 11, which missed by 0.02 eV on average, or as much as their size. Of the 16 classical barriers on the curves, 8 were under 0.1 eV, and the rest were 0.12 to 2.3 eV. So a high barrier or a small cross-section here doesn't show that the real capture is slow."}, "known_error": "A random sample, of 69 levels of 25 defects, was repeated in HSE06 in a cell about twice as large, at one k-point. In gaps over 2 eV the levels moved by 0.3% of the gap on average, the relaxation energies by 1.5% of their mean and the barriers by 5% of theirs. In narrower gaps those were 1.3%, 7% and 27%, the last mostly in a few cases. Cross-sections typically moved under twofold, but at worst by over 10⁵ (in Ge). By the later, fuller set of those repeats, about one in nine distances between the minima, and one in seven Huang–Rhys factors, moved by 10% or more. Searching 26 crossings in all coordinates changed their barriers by about 20% of their mean, and lowered 5 by over 0.1 eV. In a small cell, VASP's HSE06 repeated 172 sums of the two relaxation energies to 0.3% of their mean in the wider gaps, and to 0.5% in the narrower. In one more it ended in another electronic state, and was 55% higher. A barrier that rests on an extended curve is rough. Searching 61 defects again, with three times the random moves, found a lower state at 7 of their 183 stable charges (4%).", "definitions": "Q is the mass-weighted distance along the straight line from the higher charge's minimum (x = 0) to the lower's (x = 1). A charge's relaxation energy is its energy at the other's structure above its own minimum. Its phonon energy is from the cell's curvature along Q about that minimum, and its Huang–Rhys factor counts the phonons in its relaxation. A barrier on the curves is the least classical energy at which the two states meet, with the carrier at its band's edge. Tunnelling or a crossing off the line can make a real activation energy far lower, and a repulsive centre's field adds to it. Marcus's is (released − λ)²/4λ, for the mean relaxation energy λ, where the two are within twofold. A capture is inverted if it releases more than the final charge's relaxation energy. Light's energies are vertical ones, between the level and that band's edge. They're given where they lie in the gap and both charges keep the carrier on the defect, and don't show that it glows. A width is at half height, for a Gaussian. It takes one vibration along the line for all those in the cell, and so is narrower than they would give wherever soft and stiff ones both take part. A cross-section is for direct capture by many phonons alone, into one final structure, and is the coefficient over √(3kT/m), with the density-of-states mass. It leaves out capture through excited or hydrogen-like states, other vibrations, Auger capture and light, so a real one can be far larger. The carrier is taken to be in its band, though many oxides trap holes by themselves. A host's atom between the sites, with an empty site beside it, has sometimes just swung aside by about 1 Å, with its bonds whole. A small v is a vacancy.", "notes_with_values_in_HSE06_unless_they_name_another_method": ["In this host HSE06 traps a hole with no defect, about 0.11 eV from its band's edge. So a defect binds one only by as much as its level is deeper than that.", "Some of these results are doubtful; see the notes after them."], "band_gap_eV": {"HSE06": 5.72, "DD-r²SCAN": 6.58, "HISS": 6.58, "r²SCAN": 4.59}, "level_above_valence_band_eV": {"HSE06": 5.21, "DD-r²SCAN": 5.7, "HISS": 5.95, "r²SCAN": 2.43}, "distance_between_the_minima_u½Å": {"HSE06": 2.5, "DD-r²SCAN": 2.58, "HISS": 2.58, "r²SCAN": 6.31}, "longest_move_of_an_atom_Å": {"HSE06": 0.15, "DD-r²SCAN": 0.15, "HISS": 0.15, "r²SCAN": 0.9}, "part_of_each_relaxation_energy_from_ions_beyond_the_cell_eV": 0.28, "states": [{"charge": 1, "net_spin_μB": 0, "structure_in_HSE06": "One Lu lies on a 7-fold site of Hf, with 6 O at 2.13 to 2.26 Å and 1 C at 2.58 Å. One C lies 0.94 Å from a 3-fold site of O, with 2 O at 1.47 to 1.52 Å, 2 Hf at 2.21 to 2.33 Å and 1 Lu at 2.58 Å. Those two atoms are 2.58 Å apart. Of the host's other atoms, these have drawn apart: Hf–O from 2.14 to 3.11 Å.", "relaxation_energy_eV": {"HSE06": 1.06, "DD-r²SCAN": 1.12, "HISS": 1.16, "r²SCAN": 1.43}, "phonon_energy_meV": {"HSE06": 32, "DD-r²SCAN": 32, "HISS": 33, "r²SCAN": 42}, "Huang_Rhys_factor": {"HSE06": 28.0, "DD-r²SCAN": 29.0, "HISS": 30.0, "r²SCAN": 31.0}}, {"charge": 0, "net_spin_μB": 1, "structure_in_HSE06": "One Lu lies on a 7-fold site of Hf, with 6 O at 2.13 to 2.26 Å and 1 C at 2.57 Å. One C lies 0.99 Å from a 3-fold site of O, with 2 O at 1.47 to 1.53 Å, 2 Hf at 2.21 to 2.32 Å and 1 Lu at 2.57 Å. Those two atoms are 2.57 Å apart. Of the host's other atoms, these have drawn apart: Hf–O from 2.14 to 3.07 Å.", "relaxation_is_a_rough_one_from_an_extended_curve_in": "HSE06, DD-r²SCAN, HISS and r²SCAN", "relaxation_energy_eV": {"HSE06": 0.88, "DD-r²SCAN": 0.96, "HISS": 0.99, "r²SCAN": 3.16}, "phonon_energy_meV": {"HSE06": 30, "DD-r²SCAN": 31, "HISS": 32, "r²SCAN": 26}, "Huang_Rhys_factor": {"HSE06": 23.0, "DD-r²SCAN": 25.0, "HISS": 26.0, "r²SCAN": 110.0}}], "electron_capture": {"reaction": "C_O–Lu_Hf(+1) + e⁻ → C_O–Lu_Hf(0)", "centre": "attractive", "energy_released_eV": {"HSE06": 0.51, "DD-r²SCAN": 0.88, "HISS": 0.63, "r²SCAN": 2.15}, "barrier_rests_on_an_extended_curve_in": "HSE06, DD-r²SCAN, HISS and r²SCAN", "barrier_on_the_curves_eV": {"HSE06": 0.04, "DD-r²SCAN": 0.0, "HISS": 0.04}, "Marcus's_barrier_eV": {"HSE06": 0.05, "DD-r²SCAN": 0.01, "HISS": 0.05}, "absorbed_light_that_frees_the_carrier_eV": {"HSE06": 1.57, "DD-r²SCAN": 2.0, "HISS": 1.78, "r²SCAN": 3.58}, "doubts_on_the_cross_section": "A value over 2.7e-14 cm² passes what s-wave scattering allows at 300 K, so it only shows that the capture is very fast.", "direct_multiphonon_cross_section_at_300_K_cm²": {"HSE06": 1.2e-14, "DD-r²SCAN": 5.4e-14, "HISS": 1.4e-14}, "its_range_among_the_hybrids_in_decades": 0.7, "in_HSE06": {"coupling_eV_per_u½Å": 0.017, "coupling_taken_at": "C_O–Lu_Hf(0)", "Sommerfeld_factor_at_300_K": 10.0, "coefficient_at_300_K_cm³_per_s": 1.1e-07, "cross_section_cm²": {"150 K": 1.8e-14, "450 K": 9e-15}, "its_activation_energy_near_300_K_eV": -0.02}}, "hole_capture": {"reaction": "C_O–Lu_Hf(0) + h⁺ → C_O–Lu_Hf(+1)", "centre": "neutral", "energy_released_eV": {"HSE06": 5.21, "DD-r²SCAN": 5.7, "HISS": 5.95, "r²SCAN": 2.43}, "barrier_on_the_curves_eV": {"HSE06": "over 2.5", "DD-r²SCAN": "over 2.5", "HISS": "over 2.5", "r²SCAN": "not found, as the level stops moving"}, "Marcus's_barrier_eV": {"HSE06": "over 2.5", "DD-r²SCAN": "over 2.5", "HISS": "over 2.5"}, "emitted_light_eV": {"HSE06": 4.15, "DD-r²SCAN": 4.58, "HISS": 4.79, "r²SCAN": 1.0}, "its_width_at_0_K_eV": {"HSE06": 0.53, "DD-r²SCAN": 0.54, "HISS": 0.55, "r²SCAN": 0.39}, "doubts_on_the_cross_section": "In HSE06 the capture releases over three times its relaxation energy, where one vibration gives far too little, and other routes usually take over. The coupling along the line is very weak, as it is where symmetry forbids it, so other vibrations, or a band just past the edge, may carry the capture.", "direct_multiphonon_cross_section_at_300_K_cm²": {"HSE06": "under 1e-24", "DD-r²SCAN": "under 1e-24", "HISS": "under 1e-24"}, "in_HSE06": {"coupling_eV_per_u½Å": 0.0024, "coupling_taken_at": "C_O–Lu_Hf(0)", "Sommerfeld_factor_at_300_K": 1.0}}, "agreement_between_methods": {"the_level_lies": {"in the gap's upper half": "HSE06, DD-r²SCAN, HISS and r²SCAN"}, "the_lower_barrier_on_the_curves_is": {"the electron's": "HSE06, DD-r²SCAN and HISS"}, "the_electron's_capture_is": {"not inverted": "HSE06, DD-r²SCAN, HISS and r²SCAN"}, "the_hole's_capture_is": {"inverted": "HSE06, DD-r²SCAN, HISS and r²SCAN"}, "range_of_λ_among_the_hybrids_as_percent_of_its_mean": 10}, "atoms_in_HSE06": {"orbital_that_takes_the_carrier": "By Löwdin's projections at x = 0.5 and one k-point, which can make like atoms differ, it has 35% on Hf1 (mostly d), 17% on Hf3 (mostly d) and 6% on Hf5 (mostly d), and 10% on the half of the atoms that is furthest from the defect.", "bonds_and_near_distances_that_change_most_Å_from_+1_to_0": ["Hf1–Hf3 3.35 → 3.19", "Hf6–O11 2.245 → 2.133", "O9–Hf1 2.100 → 2.187", "O12–Hf1 2.171 → 2.245", "Hf4–O6 2.165 → 2.097", "Hf1–O11 2.107 → 2.161", "Hf3–O10 2.137 → 2.189"], "columns": "atom | place at x = 0, in Å from the defect's middle | move to x = 1, in Å | moments at x = 0 and 1, in μB | Bader charges likewise", "nearest_atoms": ["Lu1 | -0.64 0.75 -0.82 | -0.02 -0.02 0.03 | 0.00 0.05 | 2.22 2.20", "C1 | 0.64 -0.75 0.82 | 0.02 -0.03 -0.04 | 0.00 0.01 | -0.08 -0.11", "O1 | 0.65 -1.03 -0.62 | 0.01 -0.01 -0.04 | 0.00 0.00 | -1.26 -1.26", "O2 | 0.85 -2.04 1.60 | 0.01 -0.02 -0.01 | 0.00 0.01 | -1.24 -1.24", "O3 | 1.22 1.74 -0.50 | -0.01 -0.01 -0.01 | 0.00 0.00 | -1.37 -1.37", "O4 | -1.30 2.19 -2.31 | 0.00 -0.01 0.00 | 0.00 0.00 | -1.41 -1.41", "O5 | -1.72 2.26 0.39 | 0.00 0.04 -0.03 | 0.00 0.02 | -1.41 -1.42", "Hf1 | -1.23 -1.49 1.74 | 0.01 0.11 0.01 | 0.00 0.33 | 2.61 2.33", "O6 | -2.23 -0.46 0.21 | -0.08 -0.02 -0.06 | 0.00 0.04 | -1.41 -1.43", "O7 | -1.59 -0.43 -2.49 | 0.00 0.00 -0.01 | 0.00 0.00 | -1.42 -1.42", "Hf2 | 1.98 1.09 1.32 | -0.04 -0.01 -0.01 | 0.00 0.03 | 2.67 2.65", "O8 | 3.15 -0.46 0.13 | 0.01 -0.01 -0.01 | 0.00 0.00 | -1.38 -1.39", "O9 | -1.68 -2.98 0.33 | 0.00 0.01 -0.01 | 0.00 0.01 | -1.40 -1.41", "Hf3 | -3.28 1.13 1.35 | 0.08 -0.04 0.01 | 0.00 0.18 | 2.77 2.65", "Hf4 | -2.79 -1.93 -1.28 | 0.00 -0.01 0.00 | 0.00 0.02 | 2.77 2.76", "O10 | -3.98 1.75 -0.57 | 0.01 0.00 0.00 | 0.00 0.00 | -1.36 -1.36", "O11 | -2.65 -0.34 2.79 | -0.12 -0.03 0.08 | 0.00 0.05 | -1.40 -1.44", "O12 | -2.10 -3.06 2.97 | -0.01 0.00 0.00 | 0.00 0.01 | -1.41 -1.41", "Hf5 | -1.45 0.68 4.39 | -0.01 0.00 -0.03 | 0.00 0.06 | 2.78 2.75", "Hf6 | -3.68 -1.94 3.98 | 0.01 0.00 0.00 | 0.00 0.02 | 2.77 2.76"]}, "curves_in_HSE06": {"columns": "x | Q in u½Å | the cell's energy in eV above its own minimum, of C_O–Lu_Hf(+1) | of C_O–Lu_Hf(0). Brackets mark a point that the curve leaves out, as one charge's electrons are changing their state there or before it, and a dash one that wasn't obtained.", "points": ["-1.86 | -4.65 | 2.598 | (3.009)", "-1.36 | -3.40 | 1.398 | (1.843)", "-0.89 | -2.22 | 0.598 | (1.073)", "-0.43 | -1.07 | 0.139 | (0.638)", "0.00 | 0.00 | 0.000 | (0.513)", "0.25 | 0.63 | 0.048 | 0.343", "0.50 | 1.25 | 0.193 | 0.162", "0.75 | 1.88 | 0.435 | 0.042", "1.00 | 2.50 | 0.774 | 0.000", "1.46 | 3.66 | 1.647 | 0.153", "1.90 | 4.77 | 2.799 | 0.610", "2.36 | 5.90 | 4.263 | 1.407", "2.83 | 7.08 | 6.069 | 2.605"]}, "host_crystal": {"primitive_cell_Å": ["5.1136 0.0000 -0.0068", "0.0000 5.1816 0.0000", "-0.8647 0.0000 5.2237"], "supercell_matrix": [[-1, 2, -1], [1, 2, 1], [2, -1, -1]], "nearest_image_Å": 12.4, "means_over_directions_in_r²SCAN": {"optical_permittivity": 4.55, "static_permittivity": 17.6, "mean_longitudinal_optical_phonon_meV": 83}, "masses_of_one_band_and_valley_in_HSE06": {"electron": {"density_of_states": 1.6, "harmonic_mean": 1.3}, "hole": {"density_of_states": 3.1, "harmonic_mean": 2.7}}}, "notes_on_the_results": {"notes_with_values_in_HSE06_unless_they_name_another_method": ["C_O–Lu_Hf(+1) is never the lowest charge (a negative U), by at least 0.14 eV: +2 and 0 are equal at 3.15 eV from the valence band's edge.", "In the search for starts C_O–Lu_Hf(+1) had another spin within 0.1 eV, so its spin is undecided.", "In r²SCAN the search's lowest C_O–Lu_Hf(+1) had a net spin of 2 μB, but that method's values here are at HSE06's spin.", "At the other charge's structure C_O–Lu_Hf(+1) has a lower electronic state than the one whose values are given: by 0.54 eV in r²SCAN (net spin 2 μB).", "This C_O–Lu_Hf(0) lies 2.20 eV above the lowest that was found at that charge, and so is metastable. The level between the two charges' lowest states is at 3.01 eV from the valence band's edge.", "In r²SCAN an atom ended over 0.25 Å from its start, so the values are for another structure than HSE06's.", "In r²SCAN the level stops moving along the line before it reaches the valence band. An excited state, which an extended curve may follow, or other motions could still take it there, so this doesn't show that holes are captured slowly.", "In r²SCAN an atom moves by over 0.6 Å, so one straight vibration describes the change only roughly."]}, "run_times": ["HSE06 relaxation and search for lower electronic states in our DFT code, 4 runs (144 atoms): 30 to 63 s each on one H100.", "HSE06 in our DFT code: both charges' relaxations, the points of both curves, and the searches for lower electronic states (144 atoms): 250 s on one H100.", "HSE06 relaxation of the perfect supercell, and band edges in the primitive cell, in our DFT code (144 atoms): 19 s on one H200.", "HSE06 electron–phonon couplings with the band edges in our DFT code (144 atoms): 117 s on one H100.", "DD-r²SCAN in our DFT code: both charges' relaxations, the points of both curves, and the searches for lower electronic states (144 atoms): 332 s on one H100.", "DD-r²SCAN relaxation of the perfect supercell, and band edges in the primitive cell, in our DFT code (144 atoms): 17 s on one H200.", "HISS in our DFT code: both charges' relaxations, the points of both curves, and the searches for lower electronic states (144 atoms): 391 s on one H100.", "HISS relaxation of the perfect supercell, and band edges in the primitive cell, in our DFT code (144 atoms): 49 s on one H200.", "r²SCAN in our DFT code: both charges' relaxations, the points of both curves, and the searches for lower electronic states (144 atoms): 1,819 s on 32 vCPUs (Intel Xeon 6975P-C).", "r²SCAN relaxation of the perfect supercell, and band edges in the primitive cell, in our DFT code (144 atoms): 20 s on 32 vCPUs (AMD EPYC)."]}